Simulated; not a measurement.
{"formula": "GdZnSbO", "space_group": "P4/nmm", "property": "electric field gradients and quadrupole couplings", "method": {"name": "r²SCAN", "program": "dft", "known_error": "In our tests on 74 crystals, none a known magnet or with a U, 83 quadrupole couplings lay typically 10% from the measured ones, but small ones can be far off, and in four salts with nearly degenerate d orbitals Fe's Mössbauer splittings were mostly 1.6 to 3 times too large."}, "notes": ["The gradients are for atoms at rest. Vzz is the tensor's principal value of largest size. A coupling is the size of eQVzz/h, for the isotope's tabulated quadrupole moment Q (Stone, IAEA, INDC(NDS)-0833, 2021).", "Spin–orbit coupling is left out, which can move the gradients at and beside Gd and Sb. In our tests it moved some heavy elements' by next to nothing, and Bi's in Bi₂Se₃ by over half.", "The gradient at Gd is less sure than the known error says: in our tests on three metals, Gd's was 0.4 to 1.6 times the measured one.", "The gradients are those of the magnetic state, whose order, uneven filling of the orbitals or slight distortion can give a site a gradient or an asymmetry that the structure's symmetry forbids. Where it makes a site's atoms differ, the largest is given. An NQR line leaves out the hyperfine field of that order, which would split it.", "The remaining notes are on the crystal's structure and ground state.", "With spin–orbit coupling a gap in r²SCAN is usually too narrow, so it needn't be nearer the real one than the gap without.", "r²SCAN can choose the wrong magnetic order, or give one to a crystal that really has none."], "caution": "The crystal's structure or ground state is in some doubt; see the notes after the results.", "values": {"sites": {"Gd": {"Vzz_1e21_V_per_m2": 18.6, "asymmetry": 0.0, "isotope": "155Gd", "quadrupole_coupling_size_MHz": 570, "highest_NQR_line_MHz": 285}, "Zn": {"Vzz_1e21_V_per_m2": -0.85, "asymmetry": 0.0, "isotope": "67Zn", "quadrupole_coupling_size_MHz": 2.51, "highest_NQR_line_MHz": 0.752}, "Sb": {"Vzz_1e21_V_per_m2": 6.66, "asymmetry": 0.0, "Vzz_axis": "along c", "isotope": "121Sb", "quadrupole_coupling_size_MHz": 87.4, "highest_NQR_line_MHz": 26.2}, "O": {"Vzz_1e21_V_per_m2": -0.119, "asymmetry": 0.0, "isotope": "17O", "quadrupole_coupling_size_MHz": 0.074, "highest_NQR_line_MHz": 0.022}}}, "structure": {"origin_choice": 2, "cell": {"a": 4.099, "c": 9.463}, "sites": [["Gd", "2c", 0.25, 0.25, 0.3875], ["Zn", "2a", 0.75, 0.25, 0], ["Sb", "2c", 0.25, 0.25, 0.8141], ["O", "2b", 0.75, 0.25, 0.5]], "relaxed_in": "r²SCAN", "starting_structure": "a calculated one, made by putting other elements into a structure from the Materials Project or the Crystallography Open Database and relaxing it with the learned potential PET-OMat"}, "ground_state": {"method": "r²SCAN", "program": "dft", "energy_above_hull_meV_per_atom": 0, "magnetic_order": "antiferromagnetic"}, "notes_on_the_results": {"notes": ["By Löwdin's projections, Sb's p orbital along the axis of Vzz holds 1.44 electrons, and the two across it 1.49 each on average. These counts move charge from anions to cations, so they compare only between sites with like neighbours, and to about 0.03 electron. In our tests an imbalance of under 0.2 electron followed the gradient poorly.", "The remaining notes are on the crystal's structure and ground state.", "Without spin–orbit coupling, a narrow gap in r²SCAN of a compound of Sb, Te, Hg or Tl can be too wide as well as too narrow."]}, "run_times": {"this_property": ["r²SCAN single point with electric field gradients (8 atoms, 256 k-points, spin-polarised): 2.0 min on 4 vCPUs (Intel Xeon).", "r²SCAN single point (8 atoms, 256 k-points, spin-polarised): 83 s on 4 vCPUs (Intel Xeon).", "Together these used 13 vCPU-minutes."]}}